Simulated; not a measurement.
{"formula": "Sr3CeNp2N6", "space_group": "C2/m", "property": "orbital make-up of the electronic states", "method": {"name": "r²SCAN, with Löwdin's projections of the states", "program": "our DFT code", "known_error": "In our tests on 61 crystals, our DFT code and VASP agreed within 0.05 eV on a centre and 1 point on a share nine times in ten, but another choice of orbitals often changes a share by 10 to 60% of itself, and typically moves a centre by 0.1 eV, or by 0.3 for an early metal's d and 0.7 for a metal's p."}, "notes": ["Our DFT code projects the states on free atoms' orbitals, made orthogonal by Löwdin's method, and our own script averages over energy, so counts and shares are approximate.", "A shell's centre is the mean energy of the middle 80% of its filled states, over all its element's atoms, and its marks are the means around their 10% and 90% points. Its count includes its share of the bonds, so a formally empty shell has one too.", "What a shell has below the lowest energy that is counted, as in the 2s bands of N, O and F, is left out, so its count can be short.", "Energies are from the valence-band top, and states are counted down to −12 eV. A shell may have gaps between its marks, so its centre is a mean and needn't be a level. Weight in a distant band can pull a mark far out, and the centre too.", "In reality the 5f states of Np are much changed by spin–orbit coupling and by correlation, which are left out, so their figures are only a rough guide.", "The shares of the highest filled and the lowest empty state are means over any states that are degenerate with them. Those within 0.3 eV can differ, since a flatter band nearby can outweigh that state.", "The rest of the states lies in shells that aren't named, such as most elements' outer s, or in no orbital, as between the atoms. Most metals' empty p shells aren't projected on, so their neighbours' counts and shares take in part of that weight.", "The empty d shell of Sr is projected on for the shares, and not for the counts.", "The d shells of Sr, Ce and Np are wide enough to take in part of the neighbours' states, so their weight in the filled states can be too high.", "These states are calculated without spin–orbit coupling, which would split Ce 4f, and could mix or swap the make-up of the band edges.", "The remaining notes are on the crystal's structure and ground state.", "A partly filled 5f shell has several states in r²SCAN, and a calculation can end in one that is up to 0.1 eV per atom above the lowest, with another gap and another ranking of the magnetic orders.", "The ground state's moments on neptunium are the spins alone, without the orbital moments that spin–orbit coupling brings. The real moments on neptunium, and their order, may be quite different, or they may vanish.", "r²SCAN puts the filled 5f levels of neptunium too high and the empty ones too low, so the real gap may be much wider than r²SCAN's.", "The ground state's two gaps alone don't show whether spin–orbit coupling has inverted the bands.", "With spin–orbit coupling a gap in r²SCAN is usually too narrow, unless the bands are inverted, so it needn't be nearer the real one than the gap without.", "r²SCAN can choose the wrong magnetic order, or give one to a crystal that really has none."], "values": {"filled_shells": {"Ce 5d": {"electrons_per_atom": 1.7, "centre_eV": -2.72, "lower_mark_eV": -3.7, "upper_mark_eV": -1.5}, "Ce 4f": {"electrons_per_atom": 0.9, "centre_eV": -1.69, "lower_mark_eV": -2.8, "upper_mark_eV": -0.3}, "Np 6d": {"electrons_per_atom": 1.7, "centre_eV": -2.82, "lower_mark_eV": -3.8, "upper_mark_eV": -1.7}, "Np 5f": {"electrons_per_atom": 3.8, "centre_eV": -0.86, "lower_mark_eV": -2.4, "upper_mark_eV": -0.2}, "N 2p": {"electrons_per_atom": 4.2, "centre_eV": -2.38, "lower_mark_eV": -3.5, "upper_mark_eV": -1.4}}, "shares_within_0.3_eV_of_the_valence_band_top_percent": {"Np 5f": 76, "N 2p": 13, "Sr 4d": 4, "Ce 4f": 4, "Np 6d": 2, "Ce 5d": 1, "the rest": 1}, "shares_within_0.3_eV_of_the_conduction_band_bottom_percent": {"Ce 4f": 72, "Sr 4d": 13, "Np 5f": 5, "Np 6d": 5, "Ce 5d": 3, "N 2p": 1, "the rest": 1}, "shares_of_the_highest_filled_state_percent": {"Np 5f": 64, "N 2p": 22, "Ce 4f": 11, "Np 6d": 1, "Sr 4d": 1, "the rest": 2}, "shares_of_the_lowest_empty_state_percent": {"Sr 4d": 57, "Np 6d": 24, "Ce 5d": 15, "N 2p": 3, "the rest": 1}}, "structure": {"cell": {"a": 15.858, "b": 3.615, "c": 7.286, "beta": 103.98}, "sites": [["Sr", "2a", 0, 0, 0], ["Sr", "4i", 0.3333, 0, 0.6668], ["Ce", "2c", 0, 0, 0.5], ["Np", "4i", 0.3331, 0, 0.1664], ["N", "4i", 0.1584, 0, 0.6114], ["N", "4i", 0.1775, 0, 0.058], ["N", "4i", 0.488, 0, 0.2708]], "relaxed_in": "r²SCAN", "starting_structure": "a calculated one from the Alexandria database"}, "ground_state": {"method": "r²SCAN", "program": "our DFT code", "energy_above_hull_meV_per_atom": 3, "magnetic_order": "antiferromagnetic"}, "notes_on_the_results": {"notes": ["The remaining notes are on the crystal's structure and ground state.", "Against the structure on which the magnetic orders were first compared, the lowest one's relaxation shifts atoms by up to 0.05 Å."]}, "run_times": {"this_property": ["Our DFT code, r²SCAN single point with density of states, 2 runs (24 atoms, 4×4×4 k-mesh, 8×8×8 k-mesh for the density of states, spin-polarised): 17 to 20 min each on 16 vCPUs (Intel Xeon).", "Of these, the runs added for the analysis of the shells (methods run: r²SCAN) used 4.4 vCPU-hours.", "Of these, the runs added for the analysis of the band edges (methods run: r²SCAN) used 5.5 vCPU-hours.", "A calculation may also rest on runs that weren't added for it."]}}